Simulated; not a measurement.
{"formula": "Zn4B6O13", "space_group": "I-43m", "property": "point defect", "of": {"defect": "Cl on O's site", "site": ["O", "2a", 0, 0, 0]}, "method": {"name": "r²SCAN supercell at one k-point, searched from several starting structures in PBEsol, relaxed in VASP, given its energies by single points in our DFT code, corrected for its size, and set against HSE06's band edges", "program": "VASP 6.6.1 for the supercells' structures, with our DFT code for their energies, our DFT code for the band edges and the permittivity, and pydefect 0.10.1 for the correction", "known_error": "Twenty donors' levels were 0.15 eV from measured ones on average, but the seven deeper than 0.1 eV were 0.4 off and the worst 1.4; formation energies were 0.5 eV off for Schottky and Frenkel pairs, nearly all in halides, and a like calculation of neutral oxygen vacancies was 0.8 eV off. All those tests but the oxygen vacancies' had VASP's energies for the supercells, and not our DFT code's. The cells weren't relaxed again in our DFT code, which would usually change the energies only slightly."}, "notes": ["Charges from +1 to −1 were calculated, in a supercell of 92 atoms whose images lie 10.6 Å apart. There, at one mean-value k-point, away from Γ, VASP relaxed twelve defect structures with PBEsol, and then, with r²SCAN, the best at each charge that the defect held. A relaxation stops, often at its first step in the second functional, once it is predicted to gain under 4 meV more in the first or 8 meV in the second, and that gain is counted. One that runs out of steps may have up to 50 meV left. The size correction (after Kumagai and Oba) uses a static permittivity of 7.3. Of two sites it is on the one that is lowest at a charge of +1, by 1.74 eV in PBEsol. Its other charges were started only there, and on another site its levels may differ.", "The remaining notes are on the crystal's structure and ground state.", "The gap in r²SCAN is typically 20 to 30% too narrow, by our tests."], "caution": "Some of these results are doubtful; see the notes after them.", "values": {"host_band_gap_eV": 5.48, "stable_charges": [1, -1], "further_charges_may_be_stable": true, "transition_levels": [{"charges": "+1/-1", "above_valence_band_eV": 5.06, "below_conduction_band_eV": 0.42}], "formation_energy_with_fermi_level_at_valence_band_top_eV": {"+1": -2.17, "-1": 7.95}, "formation_energy_with_fermi_level_in_mid_gap_eV": 0.57, "growth_for_these_energies": {"favours_the_defect": "most", "chemical_potentials_from_elements_at_0_K_eV": {"Cl": -2.07, "O": -3.4}, "in_equilibrium_with": ["elemental Zn", "solid ZnCl₂ from the Materials Project", "solid Zn₃B₇O₁₃Cl from the Materials Project"]}}, "structure": {"cell": {"a": 7.462}, "sites": [["Zn", "8c", 0.1527, 0.1527, 0.1527], ["B", "12d", 0.25, 0.5, 0], ["O", "2a", 0, 0, 0], ["O", "24g", 0.14, 0.14, 0.4151]], "relaxed_in": "r²SCAN", "starting_structure": "a measured one from the Crystallography Open Database"}, "ground_state": {"method": "r²SCAN", "program": "our DFT code", "energy_above_hull_meV_per_atom": 0, "magnetic_order": "none"}, "notes_on_the_results": {"notes": ["Aligned by the mean electrostatic potential, HSE06's valence-band top lies 0.92 eV below r²SCAN's, and its conduction-band bottom 0.46 eV above r²SCAN's, whose gap is 4.10 eV with the supercell's settings. Unless it is said below, a deep level stays put while those edges move, so its depth changes by that edge's shift.", "The formation energies and levels are from single points in our DFT code with r²SCAN, at the same k-point, on the structures that VASP relaxed: the perfect cell's and the defect's at charges of +1, 0 and −1. The elements' energies are our DFT code's too, as the chemical potentials are. The structures, the spins, the orbitals that decide which states count and the trapped electron's binding are VASP's. So are r²SCAN's own gap and band edges above.", "The level (+1/−1) is where those two charges cross, but the charge 0 may be stable between them, since the search for a trapped electron found only one that has at most a quarter of its orbital on any one atom, and whose depth this method can't give. The charge of −1 may not be stable at all, since the state at a charge of 0 may lie lower.", "At a charge of +1, it has 4 Zn at 2.29 Å, where O had 4 Zn at 1.97 Å. At a charge of −1, it has 3 Zn at 2.21 Å and 3 O at 2.61 Å, where O had 4 Zn at 1.97 Å (of which 1 Zn is now 3.35 Å away), and lies 1.7 Å off the site.", "These further numbers aren't settled. A state at a charge of 0 isn't counted, since a carrier might trap itself more deeply. If it is counted, then by r²SCAN's own states, at +1, 0 and −1, (+1/0) lies 0.10 eV inside the conduction band. At a charge of 0 the search for a trapped electron found one that is bound by 0.51 eV, but only 15% of it lies on its leading atom. The distortion that traps the electron costs 0.84 eV, so that its light would peak at 4.13 eV.", "Cl₂ and O₂ are taken as no richer than at 1000 K and 1 bar, and all else is at 0 K. With the Fermi level less than 2.17 eV above the valence-band top its energy is below zero, so it would form until it had pushed the Fermi level back. The supercell's shape and volume were held, and the strain around this Cl reaches its images, so the formation energies may be too high or too low.", "Only the nearest neighbours are listed, so longer bonds may be left out. HSE06 often makes so wide a gap too narrow, by a few tenths of an eV or, in the widest, by over 2 eV, so levels may lie further from one edge or both than is given, and one just inside the true gap may be missed. The edges' error also passes into the formation energies of charged states, and of those with a shallow or localised carrier."]}, "run_times": {"this_property": ["Our DFT code, r²SCAN single point (23 atoms, 4×4×4 k-mesh): 10 s on 4 vCPUs (AMD EPYC).", "Our DFT code, HSE06 single point with band energies (23 atoms, 3×3×3 k-mesh, bands at 1 k-point): 18 s on 16 vCPUs (AMD EPYC).", "Our DFT code, r²SCAN single point with band energies (23 atoms, 5×5×5 k-mesh, bands at 4 k-points): 12 s on 4 vCPUs (AMD EPYC).", "Our DFT code, r²SCAN DFPT Γ-point phonons, permittivity and Born charges with their ground state (23 atoms, 4×4×4 k-mesh, further k-points of its own for the field's response): 81 s on 4 vCPUs (AMD EPYC 9R45).", "pydefect, finite-size charge corrections, 14 runs: 2 to 6 s each on 4 vCPUs (AMD EPYC), summing to 40 s.", "Our DFT code, r²SCAN single point, 4 runs (92 atoms, 1 k-point): from 22 s to 62 s (spin-polarised) on 4 vCPUs (Intel Xeon), summing to 2.5 min.", "Its runs, timed or not, include those on the perfect crystal, and any on an element, but not those behind its hull of competing phases."]}}